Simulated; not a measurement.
{"formula": "Ba(IO3)2·H2O", "space_group": "C2/c", "property": "a first look at the mean thermal expansion and, from orthorhombic up, each axis's", "method": {"name": "quasi-harmonic phonons in a learned potential, starting from the crystal as relaxed in r²SCAN", "program": "the learned potential PET-OMAD", "settings": {"potential": "PET-OMAD"}, "in_general": "The potential, not DFT, relaxes the crystal, whose phonons are calculated with it pulled and pushed. Grüneisen's relation gives the expansion, at the volume of 0 K. A potential's phonons can change erratically with strain. Which axis expands most is often wrong. The potential gives the forces and stresses. Our own scripts relax the crystal and take its compliance and force constants by finite differences, phonopy interpolates those, and the scripts sum over the modes."}, "caution": "Some of these results are doubtful; see the notes after them.", "values": {"mean_linear_thermal_expansion_at_300_K_by_a_learned_potential_in_10⁻⁶/K": null, "mean_linear_thermal_expansion_from_300_to_1000_K_by_a_learned_potential_in_10⁻⁶/K": null, "mean_Grüneisen_parameter_at_300_K_by_a_learned_potential": null, "thermal_pressure_coefficient_at_300_K_by_a_learned_potential_in_MPa/K": null, "Reuss_bulk_modulus_at_300_K_by_a_learned_potential_in_GPa": null, "heat_capacity_at_constant_pressure_at_300_K_by_a_learned_potential_in_J/(K·mol_of_atoms)": null, "thermal_expansion_along_a_at_300_K_by_a_learned_potential_in_10⁻⁶/K": null, "thermal_expansion_along_b_at_300_K_by_a_learned_potential_in_10⁻⁶/K": null, "thermal_expansion_along_c_at_300_K_by_a_learned_potential_in_10⁻⁶/K": null}, "structure": {"cell": {"a": 13.22, "b": 8.024, "c": 9.031, "beta": 131.3}, "sites": [["Ba", "4e", 0, 0.14, 0.25], ["H", "8f", 0.033, 0.2647, 0.8625], ["I", "8f", 0.1861, 0.4641, 0.6961], ["O", "4e", 0, 0.8045, 0.25], ["O", "8f", 0.0871, 0.3444, 0.0926], ["O", "8f", 0.1467, 0.0493, 0.6335], ["O", "8f", 0.1847, 0.4076, 0.5007]], "relaxed_in": "r²SCAN", "starting_structure": "a measured one from the Crystallography Open Database"}, "notes_on_the_results": {"notes": ["Thermal expansion, quasi-harmonic to first order, in the learned potential PET-OMAD, which learned PBEsol: not settled, since on a structure that the potential relaxed and DFT didn't, the crystal's phonons, averaged over its pulls and pushes, have an imaginary mode of 54i cm⁻¹ at q = (0.42, 0.33, −0.03), which has 84% of its kinetic energy on O. It may be unstable, or turn so under a slight strain, but a potential can also invent such a mode. Here q is in the reciprocal axes of the conventional cell."]}, "run_times": {"this_calculation": ["The learned potential PET-OMAD, relaxation (24 atoms): 13 s on 4 vCPUs (Intel Xeon).", "The learned potential PET-OMAD, relaxation, and quasi-harmonic phonons in supercells (24-atom unit cell): 1.8 min on 4 vCPUs (Intel Xeon).", "Together these used 7.9 vCPU-minutes."]}}